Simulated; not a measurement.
{"subject": "A step of wet etching: the Si–N bond of Si(NHSiH₃)(NH₂)₂–NHSiH₃, attacked in water by HF₂⁻, with 3 further water molecules", "context": "The cluster is a free molecule that stands for one site of silicon nitride, with no lattice to hold it. The etchant is met in buffered and dilute HF. Clusters and etchants are crossed systematically, so this needn't be a workable etch, and one step's rate isn't a film's etch rate.", "cluster_smiles": "N[Si:1](N)(N[SiH3])[NH:2][SiH3]", "etchant_smiles": "[F-:3].F", "numbered_atoms": "1 is the centre, 2 leaves it, and 3 or an atom like it attacks. Protons on N, O, S and halogens are free to move, so the names are of the starting forms.", "total_charge": -1, "method": {"search": "A learned potential (OrbMol-v2), with a correction for the solvent that we fitted to DFT, searched at random for the complexes, intermediates and saddles, with protons passing directly or by way of the other molecules. It kept only paths on which the named etchant breaks the named bond, though a water may bind the centre too, and which leave the cluster's other bonds whole. So an attack by another of the molecules, on another bond or on a capping group may be faster. Most of that search ran on a quicker network that we taught to copy the potential, which then refined the lowest. All structures are closed shells, so no path by way of radicals, or of the solid's own electrons and holes, was searched.", "structures_and_vibrations": "B3LYP-D4 in PySCF, in a C-PCM continuum of water with SMD's radii (but at least 2 Å for metals), then converged the lowest candidates, followed each saddle downhill to both its ends by relaxations in short steps, and gave the vibrations, by differences of its forces. Its basis is def2-SVP on H to F, and def2-TZVP on heavier atoms without the main groups' f functions, with diffuse functions on N, chalcogens and halogens. Every structure, vibration and energy here is from DFT or beyond. ", "energies": "Final energies are single points by PySCF, in the def2-TZVPD basis with density fitting, in SMD's continuum of water at 25 °C, with SMD18's radii for Br and I and at least 2 Å for each metal. Elements past Kr have def2's scalar-relativistic core potentials, and there is no other relativity, no spin–orbit coupling and no counterpoise correction. The second continuum is C-PCM, with 1.2 times the van der Waals radii (1.32 Å for H, and at least 2.4 Å for metals) and no surface tensions. The values in a vacuum are on the same structures. There most ions with two or more negative charges don't bind their last electrons, which only the basis holds in. CCSD(T) is a composite estimate of its basis limit in a vacuum, with ωB97M-V's solvation energy added: Hartree–Fock in quadruple zeta, MP2's correlation extrapolated from triple and quadruple zeta (both by PySCF), and Psi4's DLPNO-CCSD(T) less its local MP2 in triple zeta, with its normal cut-offs, but for a tight one on pairs and looser ones on triples. The bases are jun-cc-pV(n+d)Z for H, B to F and Al to Cl, cc-pwCVnZ for the d block, and aug-cc-pwCVnZ less its highest diffuse shell for the heavier p block, with core potentials from Cu on. The d block's outer cores and the heavier p block's d shells are correlated, and other cores are frozen. On 14 small reactions of ours, the local approximation was 0.014 eV (0.6% of their mean size) from canonical CCSD(T) on average, and at most 0.04 eV (3%), and bound every complex a little too weakly.", "charges_and_bond_orders": "Charges, Wiberg's bond orders (both in intrinsic atomic orbitals) and frontier levels are ωB97M-V's in SMD. Atoms are numbered by their lines in that point's own structure, and angles are in degrees.", "free_energies": "A free energy adds to each method's energy the zero-point and thermal terms of a rigid rotor and harmonic oscillator, with Grimme's free-rotor entropy for soft modes, at 1 mol/L. Each state is the lowest arrangement that was found for it, with no symmetry number or entropy of conformers, so values are for one bond. Changes of conformer and of hydrogen bonds, the moves of protons away from an intermediate's centre or within the reactants' and products' complexes, and a metal's uptake of water are all taken to be fast.", "barriers_and_rates": "The barrier is the largest rise in free energy along the path, from the separate reactants, their complex, or any intermediate that is reached before that rise's top. B3LYP-D4, with estimated thermal terms, judges which minima off the path are so reached. But where such a minimum seemed deep enough to raise the barrier, and its way in lay within about 30 kJ/mol of that top, ωB97M-V at 25 °C settles it for all methods. Every method's barrier is along the path that is lowest by ωB97M-V, which needn't be its own lowest. Rates are Eyring's, with no tunnelling or recrossing. The continuum is that of pure water at 25 °C at every temperature, which is a rough stand-in for a hot or concentrated bath, and its own entropy is counted in the energy. Bringing molecules together costs a gas's entropy here, so a barrier from the separate reactants probably grows too fast with temperature, by roughly 15 kJ/mol in 100 K, and these rates give no reliable activation energy."}, "known_errors": "These calculations missed their check against measurements, in every method. On 31 measured rates of molecules in water, ωB97M-V's barriers are 13 kJ/mol (17%) off on average, which is over a hundredfold in rate. It orders 49 of 53 clearly different pairs of molecules' rates rightly, but its differences are about as far off as the measured ones are large. Against 19 etch rates of Si, Ge and their compounds, each taken as one site's barrier, it's 27 kJ/mol (30%) off, and orders only 16 of 21 clear pairs rightly, so it doesn't predict selectivities. Its 22 activation energies are 30 kJ/mol (51%) too low on average. No molecule tested an oxidation, fluoride's attack on Si, or any bond of Si or Ge but Si–O, and nothing tested HfO₂, ZrO₂, a low-k film or any III–V compound but AlN. For Si–N bonds, ωB97M-V's barriers are 38 kJ/mol (40%) too low on average against six etch rates of silicon nitride, and they wrongly make it faster than silica in dilute HF. In our own tests, three new searches in place of the one, with an earlier and less thorough way of following them up, moved 102 barriers by 4 kJ/mol (6%) on average, 13 of them by over 10, and by at most 26. Converging and vibrating the structures again in a triple-zeta basis on every atom moved 21 smaller cases' barriers by 1.2 kJ/mol (1.4%) on average, and by at most 4. The forces leave out the grid's response. Adding it, on a finer grid, moved 34 structures' free energies by 0.3 kJ/mol on average (0.4% of a typical barrier), and by at most 3.", "separate_reactants": {"about": "The zero of every level is the cluster alone at 1 mol/L, and the etchant together with its waters at 1 mol/L, each in the continuum. The etchant's waters are arranged as in a further search, for forms with fewer hydrogen bonds, whose softer vibrations lower the free energy. ", "cluster": {"centre": "Si2", "centre's_charge": 1.74, "centre's_neighbours": [{"atoms": "Si2–N6", "group": "NH(Si), which leaves", "length_ang": 1.727, "bond_order": 0.76, "charge": -1.2, "hydrogen_bonds_accepted": 0}, {"atoms": "Si2–N1", "group": "NH₂", "length_ang": 1.717, "bond_order": 0.82, "charge": -1.05, "hydrogen_bonds_accepted": 0, "angle_from_the_leaving_atom": 105}, {"atoms": "Si2–N3", "group": "NH₂", "length_ang": 1.723, "bond_order": 0.78, "charge": -1.05, "hydrogen_bonds_accepted": 0, "angle_from_the_leaving_atom": 103}, {"atoms": "Si2–N4", "group": "NH(Si)", "length_ang": 1.727, "bond_order": 0.76, "charge": -1.2, "hydrogen_bonds_accepted": 0, "angle_from_the_leaving_atom": 118}], "highest_filled_eV": -9.36, "lowest_empty_eV": 0.837}, "etchant_with_its_waters": {"molecules": "HF₂⁻ + 3 H₂O", "highest_filled_eV": -11.33, "imaginary_modes_counted_as_real_per_cm": ["52i"]}}, "mechanism": "associative: the centre takes a new group, and the bond breaks afterwards", "lowest_path_found": [{"point": "the reactants' complex", "molecules": "Si₃H₁₃N₄⁺ + 2 F⁻ + 3 H₂O", "free_energy_at_25_C_kJ_per_mol": {"ωB97M-V": 32.9, "PBE0-D3(BJ)": 23.1, "r²SCAN-D4": 19.7, "LC-ωPBE-D3(BJ)": 28.6, "ωB97M-V in C-PCM": 41.9}, "energy_without_thermal_terms_by_ωB97M-V_kJ_per_mol": -51.3, "centre": "Si2", "centre's_charge": 1.77, "centre's_neighbours": [{"atoms": "Si2–N6", "group": "NH(Si), which leaves", "length_ang": 1.701, "bond_order": 0.81, "charge": -1.19, "hydrogen_bonds_accepted": 0}, {"atoms": "Si2–N1", "group": "NH₂", "length_ang": 1.711, "bond_order": 0.83, "charge": -1.02, "hydrogen_bonds_accepted": 1, "angle_from_the_leaving_atom": 111}, {"atoms": "Si2–N3", "group": "NH₃", "length_ang": 1.812, "bond_order": 0.59, "charge": -0.83, "hydrogen_bonds_accepted": 0, "angle_from_the_leaving_atom": 108}, {"atoms": "Si2–N4", "group": "NH(Si)", "length_ang": 1.702, "bond_order": 0.81, "charge": -1.2, "hydrogen_bonds_accepted": 0, "angle_from_the_leaving_atom": 110}]}, {"point": "saddle 1", "what": "Between the two ends of its descents, Si2–F8 forms.", "unstable_mode_per_cm": "95i", "that_mode_mostly_changes": ["Si2–F8"], "free_energy_at_25_C_kJ_per_mol": {"ωB97M-V": 40.0, "PBE0-D3(BJ)": 42.3, "r²SCAN-D4": 30.7, "LC-ωPBE-D3(BJ)": 42.2, "ωB97M-V in C-PCM": 52.6}, "energy_without_thermal_terms_by_ωB97M-V_kJ_per_mol": -49.3, "centre": "Si2", "centre's_charge": 1.75, "centre's_neighbours": [{"atoms": "Si2–N6", "group": "NH(Si), which leaves", "length_ang": 1.71, "bond_order": 0.8, "charge": -1.18, "hydrogen_bonds_accepted": 0}, {"atoms": "Si2–N1", "group": "NH₂", "length_ang": 1.74, "bond_order": 0.77, "charge": -1.02, "hydrogen_bonds_accepted": 1, "angle_from_the_leaving_atom": 109}, {"atoms": "Si2–N3", "group": "NH₃", "length_ang": 1.836, "bond_order": 0.56, "charge": -0.79, "hydrogen_bonds_accepted": 0, "angle_from_the_leaving_atom": 109}, {"atoms": "Si2–N4", "group": "NH(Si)", "length_ang": 1.705, "bond_order": 0.83, "charge": -1.17, "hydrogen_bonds_accepted": 0, "angle_from_the_leaving_atom": 120}, {"atoms": "Si2–F8", "group": "F", "length_ang": 2.419, "bond_order": 0.13, "charge": -0.67, "hydrogen_bonds_accepted": 2, "angle_from_the_leaving_atom": 81}]}, {"point": "intermediate 1", "what": "an adduct", "molecules": "Si₃H₁₃N₄F + F⁻ + 3 H₂O", "free_energy_at_25_C_kJ_per_mol": {"ωB97M-V": -15.7, "PBE0-D3(BJ)": -13.2, "r²SCAN-D4": -25.5, "LC-ωPBE-D3(BJ)": -11.4, "ωB97M-V in C-PCM": -8.4}, "energy_without_thermal_terms_by_ωB97M-V_kJ_per_mol": -113.7, "centre": "Si2", "centre's_charge": 1.75, "centre's_neighbours": [{"atoms": "Si2–N6", "group": "NH(Si), which leaves", "length_ang": 1.755, "bond_order": 0.71, "charge": -1.18, "hydrogen_bonds_accepted": 1}, {"atoms": "Si2–N1", "group": "NH₃", "length_ang": 1.998, "bond_order": 0.43, "charge": -0.77, "hydrogen_bonds_accepted": 0, "angle_from_the_leaving_atom": 89}, {"atoms": "Si2–N3", "group": "NH₂", "length_ang": 1.75, "bond_order": 0.75, "charge": -1.01, "hydrogen_bonds_accepted": 1, "angle_from_the_leaving_atom": 117}, {"atoms": "Si2–N4", "group": "NH(Si)", "length_ang": 1.741, "bond_order": 0.75, "charge": -1.18, "hydrogen_bonds_accepted": 0, "angle_from_the_leaving_atom": 120}, {"atoms": "Si2–F8", "group": "F", "length_ang": 1.742, "bond_order": 0.45, "charge": -0.63, "hydrogen_bonds_accepted": 0, "angle_from_the_leaving_atom": 91}]}, {"point": "saddle 2", "what": "Between the two ends of its descents, H27 moves from O11 to O10 and H28 moves from O10 to N6.", "unstable_mode_per_cm": "893i", "that_mode_mostly_changes": ["O10–H27", "O11–H27"], "free_energy_at_25_C_kJ_per_mol": {"ωB97M-V": 50.0, "PBE0-D3(BJ)": 43.7, "r²SCAN-D4": 28.3, "LC-ωPBE-D3(BJ)": 48.2, "ωB97M-V in C-PCM": 54.3}, "energy_without_thermal_terms_by_ωB97M-V_kJ_per_mol": -33.6, "centre": "Si2", "centre's_charge": 1.76, "centre's_neighbours": [{"atoms": "Si2–N6", "group": "NH₂(Si), which leaves", "length_ang": 1.852, "bond_order": 0.54, "charge": -1.0, "hydrogen_bonds_accepted": 0}, {"atoms": "Si2–N1", "group": "NH₃", "length_ang": 1.955, "bond_order": 0.47, "charge": -0.79, "hydrogen_bonds_accepted": 0, "angle_from_the_leaving_atom": 87}, {"atoms": "Si2–N3", "group": "NH₂", "length_ang": 1.708, "bond_order": 0.85, "charge": -1.03, "hydrogen_bonds_accepted": 0, "angle_from_the_leaving_atom": 118}, {"atoms": "Si2–N4", "group": "NH(Si)", "length_ang": 1.731, "bond_order": 0.77, "charge": -1.18, "hydrogen_bonds_accepted": 0, "angle_from_the_leaving_atom": 114}, {"atoms": "Si2–F8", "group": "F", "length_ang": 1.731, "bond_order": 0.46, "charge": -0.62, "hydrogen_bonds_accepted": 0, "angle_from_the_leaving_atom": 90}], "other_changing_bonds": [{"atoms": "N6–H28", "length_ang": 1.079, "bond_order": 0.7}, {"atoms": "O10–H27", "length_ang": 1.219, "bond_order": 0.43}, {"atoms": "O10–H28", "length_ang": 1.639, "bond_order": 0.15}, {"atoms": "O11–H27", "length_ang": 1.208, "bond_order": 0.44}]}, {"point": "intermediate 2", "what": "an adduct", "molecules": "Si₃H₁₄N₄F⁺ + F⁻ + OH⁻ + 2 H₂O", "free_energy_at_25_C_kJ_per_mol": {"ωB97M-V": 46.0, "PBE0-D3(BJ)": 43.1, "r²SCAN-D4": 28.5, "LC-ωPBE-D3(BJ)": 46.5, "ωB97M-V in C-PCM": 52.2}, "energy_without_thermal_terms_by_ωB97M-V_kJ_per_mol": -44.5, "note": "It's the same molecule as intermediate 3, but for its conformer and any protons away from the centre, with a like group named as the one that leaves. So no saddle need be crossed between them.", "centre": "Si2", "centre's_charge": 1.76, "centre's_neighbours": [{"atoms": "Si2–N6", "group": "NH₂(Si), which leaves", "length_ang": 1.84, "bond_order": 0.55, "charge": -1.02, "hydrogen_bonds_accepted": 0}, {"atoms": "Si2–N1", "group": "NH₃", "length_ang": 1.964, "bond_order": 0.46, "charge": -0.79, "hydrogen_bonds_accepted": 0, "angle_from_the_leaving_atom": 87}, {"atoms": "Si2–N3", "group": "NH₂", "length_ang": 1.71, "bond_order": 0.85, "charge": -1.03, "hydrogen_bonds_accepted": 0, "angle_from_the_leaving_atom": 116}, {"atoms": "Si2–N4", "group": "NH(Si)", "length_ang": 1.73, "bond_order": 0.77, "charge": -1.18, "hydrogen_bonds_accepted": 0, "angle_from_the_leaving_atom": 115}, {"atoms": "Si2–F8", "group": "F", "length_ang": 1.733, "bond_order": 0.45, "charge": -0.62, "hydrogen_bonds_accepted": 0, "angle_from_the_leaving_atom": 90}]}, {"point": "intermediate 3", "what": "an adduct", "molecules": "Si₃H₁₄N₄F⁺ + F⁻ + OH⁻ + 2 H₂O", "free_energy_at_25_C_kJ_per_mol": {"PBE0-D3(BJ)": 49.0, "r²SCAN-D4": 35.5, "LC-ωPBE-D3(BJ)": 52.3, "ωB97M-V in C-PCM": 57.5}, "energy_without_thermal_terms_by_ωB97M-V_kJ_per_mol": -40.6, "note": "It's the same molecule as intermediate 2, but for its conformer and any protons away from the centre, with a like group named as the one that leaves. So no saddle need be crossed between them.", "centre": "Si2", "centre's_charge": 1.76, "centre's_neighbours": [{"atoms": "Si2–N6", "group": "NH(Si), which leaves", "length_ang": 1.728, "bond_order": 0.78, "charge": -1.18, "hydrogen_bonds_accepted": 0}, {"atoms": "Si2–N1", "group": "NH₃", "length_ang": 1.942, "bond_order": 0.48, "charge": -0.8, "hydrogen_bonds_accepted": 0, "angle_from_the_leaving_atom": 91}, {"atoms": "Si2–N3", "group": "NH₂", "length_ang": 1.708, "bond_order": 0.85, "charge": -1.03, "hydrogen_bonds_accepted": 0, "angle_from_the_leaving_atom": 130}, {"atoms": "Si2–N4", "group": "NH₂(Si)", "length_ang": 1.861, "bond_order": 0.53, "charge": -0.99, "hydrogen_bonds_accepted": 0, "angle_from_the_leaving_atom": 115}, {"atoms": "Si2–F8", "group": "F", "length_ang": 1.735, "bond_order": 0.45, "charge": -0.62, "hydrogen_bonds_accepted": 0, "angle_from_the_leaving_atom": 90}]}, {"point": "saddle 3", "what": "Between the two ends of its descents, H30 moves from N1 to O12.", "unstable_mode_per_cm": "829i", "that_mode_mostly_changes": ["O12–H30", "N1–H30"], "free_energy_at_25_C_kJ_per_mol": {"ωB97M-V": 50.4, "PBE0-D3(BJ)": 43.9, "r²SCAN-D4": 30.3, "LC-ωPBE-D3(BJ)": 49.0}, "energy_without_thermal_terms_by_ωB97M-V_kJ_per_mol": -32.1, "note": "By ωB97M-V, with the thermal terms, it lies under a neighbouring minimum, and so is no barrier from that side.", "centre": "Si2", "centre's_charge": 1.76, "centre's_neighbours": [{"atoms": "Si2–N6", "group": "NH(Si), which leaves", "length_ang": 1.737, "bond_order": 0.75, "charge": -1.18, "hydrogen_bonds_accepted": 0}, {"atoms": "Si2–N1", "group": "NH₃", "length_ang": 1.814, "bond_order": 0.6, "charge": -0.88, "hydrogen_bonds_accepted": 0, "angle_from_the_leaving_atom": 115}, {"atoms": "Si2–N3", "group": "NH₂", "length_ang": 1.713, "bond_order": 0.84, "charge": -1.03, "hydrogen_bonds_accepted": 0, "angle_from_the_leaving_atom": 127}, {"atoms": "Si2–N4", "group": "NH₂(Si)", "length_ang": 2.003, "bond_order": 0.43, "charge": -0.97, "hydrogen_bonds_accepted": 0, "angle_from_the_leaving_atom": 91}, {"atoms": "Si2–F8", "group": "F", "length_ang": 1.729, "bond_order": 0.47, "charge": -0.64, "hydrogen_bonds_accepted": 0, "angle_from_the_leaving_atom": 90}], "other_changing_bonds": [{"atoms": "N1–H30", "length_ang": 1.227, "bond_order": 0.5}, {"atoms": "O12–H30", "length_ang": 1.295, "bond_order": 0.36}]}, {"point": "intermediate 4", "what": "an adduct", "molecules": "Si₃H₁₃N₄F + F⁻ + 3 H₂O", "free_energy_at_25_C_kJ_per_mol": {"ωB97M-V": 20.7, "PBE0-D3(BJ)": 20.7, "r²SCAN-D4": 10.6, "LC-ωPBE-D3(BJ)": 24.0, "ωB97M-V in C-PCM": 31.0}, "energy_without_thermal_terms_by_ωB97M-V_kJ_per_mol": -73.4, "note": "It's the same molecule as intermediate 5, but for its conformer and any protons away from the centre, with a like group named as the one that leaves. So no saddle need be crossed between them.", "centre": "Si2", "centre's_charge": 1.76, "centre's_neighbours": [{"atoms": "Si2–N6", "group": "NH(Si), which leaves", "length_ang": 1.739, "bond_order": 0.75, "charge": -1.18, "hydrogen_bonds_accepted": 0}, {"atoms": "Si2–N1", "group": "NH₂", "length_ang": 1.755, "bond_order": 0.73, "charge": -1.0, "hydrogen_bonds_accepted": 1, "angle_from_the_leaving_atom": 119}, {"atoms": "Si2–N3", "group": "NH₂", "length_ang": 1.746, "bond_order": 0.75, "charge": -1.01, "hydrogen_bonds_accepted": 1, "angle_from_the_leaving_atom": 123}, {"atoms": "Si2–N4", "group": "NH₂(Si)", "length_ang": 2.07, "bond_order": 0.38, "charge": -0.96, "hydrogen_bonds_accepted": 0, "angle_from_the_leaving_atom": 89}, {"atoms": "Si2–F8", "group": "F", "length_ang": 1.726, "bond_order": 0.47, "charge": -0.64, "hydrogen_bonds_accepted": 0, "angle_from_the_leaving_atom": 91}]}, {"point": "intermediate 5", "what": "an adduct", "molecules": "Si₃H₁₃N₄F + F⁻ + 3 H₂O", "free_energy_at_25_C_kJ_per_mol": {"ωB97M-V": 20.3, "PBE0-D3(BJ)": 20.0, "r²SCAN-D4": 10.1, "LC-ωPBE-D3(BJ)": 23.0, "ωB97M-V in C-PCM": 31.1}, "energy_without_thermal_terms_by_ωB97M-V_kJ_per_mol": -74.7, "note": "It's the same molecule as intermediate 4, but for its conformer and any protons away from the centre, with a like group named as the one that leaves. So no saddle need be crossed between them.", "centre": "Si2", "centre's_charge": 1.75, "centre's_neighbours": [{"atoms": "Si2–N6", "group": "NH₂(Si), which leaves", "length_ang": 2.068, "bond_order": 0.38, "charge": -0.95, "hydrogen_bonds_accepted": 0}, {"atoms": "Si2–N1", "group": "NH₂", "length_ang": 1.755, "bond_order": 0.73, "charge": -1.0, "hydrogen_bonds_accepted": 1, "angle_from_the_leaving_atom": 86}, {"atoms": "Si2–N3", "group": "NH₂", "length_ang": 1.745, "bond_order": 0.76, "charge": -1.01, "hydrogen_bonds_accepted": 1, "angle_from_the_leaving_atom": 90}, {"atoms": "Si2–N4", "group": "NH(Si)", "length_ang": 1.739, "bond_order": 0.75, "charge": -1.18, "hydrogen_bonds_accepted": 0, "angle_from_the_leaving_atom": 89}, {"atoms": "Si2–F9", "group": "F", "length_ang": 1.725, "bond_order": 0.47, "charge": -0.64, "hydrogen_bonds_accepted": 0, "angle_from_the_leaving_atom": 178}]}, {"point": "saddle 4", "what": "Between the two ends of its descents, Si2–N6 breaks.", "unstable_mode_per_cm": "47i", "that_mode_mostly_changes": ["Si2–N6"], "free_energy_at_25_C_kJ_per_mol": {"ωB97M-V": 23.0, "PBE0-D3(BJ)": 25.9, "r²SCAN-D4": 14.4, "LC-ωPBE-D3(BJ)": 32.0, "ωB97M-V in C-PCM": 30.3}, "energy_without_thermal_terms_by_ωB97M-V_kJ_per_mol": -58.9, "centre": "Si2", "centre's_charge": 1.83, "centre's_neighbours": [{"atoms": "Si2–N6", "group": "NH₂(Si), which leaves", "length_ang": 2.808, "bond_order": 0.1, "charge": -1.01, "hydrogen_bonds_accepted": 0}, {"atoms": "Si2–N1", "group": "NH₂", "length_ang": 1.719, "bond_order": 0.8, "charge": -1.03, "hydrogen_bonds_accepted": 1, "angle_from_the_leaving_atom": 76}, {"atoms": "Si2–N3", "group": "NH₂", "length_ang": 1.73, "bond_order": 0.77, "charge": -1.02, "hydrogen_bonds_accepted": 1, "angle_from_the_leaving_atom": 80}, {"atoms": "Si2–N4", "group": "NH(Si)", "length_ang": 1.718, "bond_order": 0.77, "charge": -1.19, "hydrogen_bonds_accepted": 0, "angle_from_the_leaving_atom": 81}, {"atoms": "Si2–F9", "group": "F", "length_ang": 1.652, "bond_order": 0.57, "charge": -0.61, "hydrogen_bonds_accepted": 0, "angle_from_the_leaving_atom": 178}]}, {"point": "the products' complex", "molecules": "Si₂H₈N₃F₂⁻ + SiH₅N + 3 H₂O", "free_energy_at_25_C_kJ_per_mol": {"ωB97M-V": -24.3, "PBE0-D3(BJ)": -20.4, "r²SCAN-D4": -35.4, "LC-ωPBE-D3(BJ)": -10.2, "ωB97M-V in C-PCM": -24.0}, "energy_without_thermal_terms_by_ωB97M-V_kJ_per_mol": -117.9, "centre": "Si2", "centre's_charge": 1.83, "centre's_neighbours": [{"atoms": "Si2–N6", "group": "NH₂(Si), which leaves", "length_ang": 5.107, "bond_order": 0, "charge": -1.02, "hydrogen_bonds_accepted": 1}, {"atoms": "Si2–N1", "group": "NH₂", "length_ang": 1.758, "bond_order": 0.72, "charge": -1.0, "hydrogen_bonds_accepted": 1}, {"atoms": "Si2–N3", "group": "NH₂", "length_ang": 1.761, "bond_order": 0.72, "charge": -1.01, "hydrogen_bonds_accepted": 1}, {"atoms": "Si2–N4", "group": "NH(Si)", "length_ang": 1.746, "bond_order": 0.73, "charge": -1.19, "hydrogen_bonds_accepted": 0}, {"atoms": "Si2–F8", "group": "F", "length_ang": 1.734, "bond_order": 0.47, "charge": -0.67, "hydrogen_bonds_accepted": 0}, {"atoms": "Si2–F9", "group": "F", "length_ang": 1.787, "bond_order": 0.4, "charge": -0.63, "hydrogen_bonds_accepted": 1}]}], "another_path": {"mechanism": "associative: the centre takes a new group, and the bond breaks afterwards", "points": ["the reactants' complex", "saddle 1", "intermediate 1", "saddle 2", "intermediate 2", {"point": "saddle 5", "what": "Between the two ends of its descents, H13 moves from N1 to O11.", "unstable_mode_per_cm": "978i", "that_mode_mostly_changes": ["O11–H13", "N1–H13"], "free_energy_at_25_C_kJ_per_mol": {"ωB97M-V": 57.5, "PBE0-D3(BJ)": 54.1, "r²SCAN-D4": 36.3, "LC-ωPBE-D3(BJ)": 57.8, "ωB97M-V in C-PCM": 65.2}, "energy_without_thermal_terms_by_ωB97M-V_kJ_per_mol": -29.6, "centre": "Si2", "centre's_charge": 1.75, "centre's_neighbours": [{"atoms": "Si2–N6", "group": "NH₂(Si), which leaves", "length_ang": 1.88, "bond_order": 0.51, "charge": -0.97, "hydrogen_bonds_accepted": 0}, {"atoms": "Si2–N1", "group": "NH₃", "length_ang": 1.882, "bond_order": 0.55, "charge": -0.88, "hydrogen_bonds_accepted": 0, "angle_from_the_leaving_atom": 90}, {"atoms": "Si2–N3", "group": "NH₂", "length_ang": 1.715, "bond_order": 0.84, "charge": -1.03, "hydrogen_bonds_accepted": 0, "angle_from_the_leaving_atom": 115}, {"atoms": "Si2–N4", "group": "NH(Si)", "length_ang": 1.732, "bond_order": 0.77, "charge": -1.17, "hydrogen_bonds_accepted": 0, "angle_from_the_leaving_atom": 115}, {"atoms": "Si2–F8", "group": "F", "length_ang": 1.756, "bond_order": 0.43, "charge": -0.63, "hydrogen_bonds_accepted": 0, "angle_from_the_leaving_atom": 85}], "other_changing_bonds": [{"atoms": "N1–H13", "length_ang": 1.266, "bond_order": 0.47}, {"atoms": "O11–H13", "length_ang": 1.25, "bond_order": 0.4}]}, "intermediate 5", "saddle 4", "the products' complex"]}, "net_reaction": {"about": "That bond's reaction with the neutral reagent, between separate molecules in the continuum with no explicit water, each at 1 mol/L but for water, which is pure. Against eight measured equilibria, ωB97M-V's net reactions are 28 kJ/mol (109%) too favourable for the four in which HF replaces a borate's OH, and 6 (47%) off on average for the rest. Against the NBS tables (Wagman et al., J. Phys. Chem. Ref. Data 11, Suppl. 2, 1982), ωB97M-V in SMD hydrates a lone HF 14 kJ/mol (43%) too weakly, and a water 4 kJ/mol (16%) too strongly, which by itself makes the side with HF too high.", "smiles": "F + N[Si](N)(N[SiH3])N[SiH3] >> N[SiH3] + N[Si](N)(F)N[SiH3]", "free_energy_at_25_C_kJ_per_mol": {"ωB97M-V": -82.1, "PBE0-D3(BJ)": -77.0, "r²SCAN-D4": -86.6, "LC-ωPBE-D3(BJ)": -76.7, "CCSD(T)": -80.0, "ωB97M-V in C-PCM": -83.5}, "energy_without_thermal_terms_by_ωB97M-V_kJ_per_mol": -72.4}, "other_saddles_or_held_points": {"about": "These are the structures' own B3LYP-D4 energies, with no thermal terms, above the reactants' complex. None is on the paths above.", "list": [{"between": ["intermediate 3", "intermediate 1"], "is_a_saddle": true, "energy_kJ_per_mol": 36.3, "changing_bonds_ang": ["N–H 1.08", "O–H 1.64", "O–H 1.22", "O–H 1.21"]}, {"between": ["intermediate 5", "intermediate 1"], "is_a_saddle": true, "energy_kJ_per_mol": 42.0, "changing_bonds_ang": ["N–H 1.26", "O–H 1.25"]}]}, "starts_in_the_search": 10030, "series": ["Si(NH₂)–NHSiH₃, with NH₂ or NHSiH₃ on the centre, in which what changes is the number of NHSiH₃ groups on the centre", "Si(NHSiH₃)(NH₂)₂–NHSiH₃ with each etchant"], "structures_ang": {"the separate cluster": ["N -2.078 -1.458 -0.126", "Si -0.740 -0.382 -0.084", "N -0.831 1.268 -0.572", "N 0.408 -1.050 -1.188", "Si 1.712 -0.251 -1.990", "N -0.308 -0.267 1.584", "Si 0.581 0.983 2.375", "H -2.837 -1.350 0.543", "H -2.434 -1.792 -1.020", "H -0.946 1.498 -1.558", "H -1.343 1.936 0.000", "H 0.391 -2.064 -1.290", "H 2.580 0.507 -1.050", "H 2.537 -1.284 -2.667", "H 1.243 0.717 -3.017", "H -0.499 -1.092 2.153", "H 1.868 1.288 1.695", "H -0.177 2.261 2.452", "H 0.874 0.532 3.760"], "the reactants' complex": ["N -1.333 -1.977 0.609", "Si -0.551 -0.488 0.297", "N -0.293 -0.484 -1.497", "N -1.413 0.933 0.665", "Si -2.696 1.199 1.793", "N 0.981 -0.452 1.036", "Si 1.620 0.813 2.038", "F 1.037 1.705 -2.163", "F 1.620 -2.210 -2.118", "O 3.106 0.006 -2.019", "O -0.346 3.337 -0.742", "O 0.582 -3.971 -0.477", "H -1.392 -2.280 1.581", "H -2.217 -2.176 0.138", "H -1.156 -0.617 -2.035", "H 0.152 0.429 -1.812", "H -1.092 1.788 0.178", "H -2.866 -0.024 2.614", "H -2.379 2.348 2.680", "H -3.986 1.500 1.119", "H 1.610 -1.236 0.858", "H 1.732 2.104 1.315", "H 2.971 0.386 2.476", "H 0.772 1.046 3.235", "H 0.400 -1.236 -1.790", "H 2.614 -0.852 -2.054", "H 2.394 0.688 -2.072", "H -1.006 3.733 -1.329", "H 0.209 2.747 -1.332", "H -0.105 -3.400 -0.072", "H 1.030 -3.358 -1.120"], "saddle 1": ["N -0.674 -2.002 1.018", "Si -0.336 -0.424 0.367", "N -0.784 -0.790 -1.376", "N 1.324 -0.236 0.701", "Si 2.298 1.197 0.715", "N -1.473 0.685 1.000", "Si -2.656 0.381 2.223", "F 0.302 1.531 -0.906", "F 1.252 -1.896 -2.608", "O -0.783 3.786 -0.267", "O 1.687 0.701 -3.090", "O 1.143 -3.665 -0.627", "H -0.384 -2.192 1.977", "H -1.594 -2.415 0.864", "H -1.605 -1.402 -1.444", "H -0.994 0.078 -1.878", "H 1.758 -1.053 1.130", "H 1.617 2.381 1.290", "H 3.416 0.865 1.651", "H 2.956 1.562 -0.560", "H -1.415 1.648 0.668", "H -3.368 1.658 2.480", "H -2.053 -0.092 3.497", "H -3.649 -0.645 1.808", "H 0.015 -1.268 -1.901", "H -0.284 4.101 0.501", "H -0.321 2.945 -0.537", "H 1.225 1.072 -2.303", "H 1.607 -0.277 -2.967", "H 0.528 -3.184 -0.027", "H 1.247 -3.049 -1.397"], "intermediate 1": ["N -0.837 1.062 1.072", "Si -0.883 0.007 -0.625", "N -2.358 -0.753 -0.069", "N -0.868 1.481 -1.551", "Si -0.847 1.596 -3.270", "N 0.632 -0.742 -0.153", "Si 1.433 -1.990 -1.038", "F -0.902 -0.911 -2.105", "F 0.398 -0.695 2.835", "O -1.453 -2.450 2.097", "O 2.502 1.490 0.226", "O 2.334 0.984 2.976", "H -0.134 1.805 1.027", "H -1.725 1.516 1.302", "H -3.009 -0.214 0.499", "H -2.882 -1.273 -0.770", "H -0.851 2.372 -1.060", "H -0.824 3.047 -3.607", "H -2.044 1.010 -3.929", "H 0.349 0.978 -3.901", "H 0.781 -0.803 0.860", "H 0.632 -3.224 -1.263", "H 2.627 -2.392 -0.244", "H 1.908 -1.512 -2.360", "H -0.559 0.461 1.872", "H -1.803 -1.957 1.315", "H -0.744 -1.849 2.437", "H 1.903 0.771 -0.074", "H 2.516 1.364 1.203", "H 3.106 0.525 3.338", "H 1.600 0.298 2.961"], "saddle 2": ["N -0.381 1.257 1.001", "Si -0.782 0.367 -0.692", "N -0.210 1.729 -1.551", "N -2.394 0.019 -0.167", "Si -3.638 -0.752 -1.085", "N 0.455 -0.923 -0.205", "Si 0.469 -2.503 -1.048", "F -1.073 -0.483 -2.171", "F 0.061 -1.125 2.409", "O 2.945 0.137 -0.452", "O 2.400 1.866 1.155", "O 2.184 0.157 3.288", "H -1.024 2.030 1.197", "H -0.444 0.576 1.776", "H -0.198 1.760 -2.565", "H 0.157 2.574 -1.126", "H -2.687 0.351 0.749", "H -4.866 -0.732 -0.244", "H -3.344 -2.169 -1.419", "H -3.953 -0.052 -2.358", "H 0.350 -1.093 0.841", "H -0.881 -3.094 -1.028", "H 1.397 -3.362 -0.275", "H 0.987 -2.333 -2.418", "H 0.587 1.640 1.039", "H 3.002 0.528 -1.336", "H 2.721 1.051 0.323", "H 1.441 -0.499 -0.312", "H 3.011 2.614 1.119", "H 1.387 -0.356 2.990", "H 2.321 0.820 2.565"], "intermediate 2": ["N -0.203 1.709 0.632", "Si -0.456 0.658 -1.008", "N 0.121 1.975 -1.933", "N -2.080 0.272 -0.554", "Si -3.161 -0.773 -1.404", "N 0.831 -0.490 -0.367", "Si 1.593 -1.665 -1.470", "F -0.623 -0.313 -2.433", "F 0.027 -1.847 1.805", "O -1.315 0.081 2.832", "O 2.542 1.033 0.903", "O 2.363 -0.903 2.753", "H 0.814 1.836 0.799", "H -0.642 2.632 0.584", "H 0.192 1.930 -2.945", "H 0.379 2.883 -1.562", "H -2.445 0.648 0.319", "H -4.422 -0.821 -0.616", "H -2.659 -2.166 -1.535", "H -3.502 -0.293 -2.768", "H 0.447 -1.030 0.461", "H 0.639 -2.730 -1.838", "H 2.720 -2.264 -0.714", "H 2.122 -0.963 -2.656", "H -0.585 1.235 1.470", "H -0.918 0.266 3.695", "H -0.807 -0.707 2.474", "H 1.628 0.127 0.107", "H 3.374 1.161 0.425", "H 1.514 -1.310 2.457", "H 2.512 -0.170 2.087"], "intermediate 3": ["N -1.274 1.236 0.295", "Si 0.467 1.063 -0.549", "N 0.808 2.706 -0.226", "N 0.922 -0.130 0.804", "Si 2.657 -0.478 1.102", "N -0.237 0.333 -1.949", "Si 0.611 -0.351 -3.289", "F 2.046 0.838 -1.231", "F -0.267 0.854 2.918", "O -0.430 -2.556 0.195", "O -2.258 -0.892 3.030", "O -2.572 -1.201 0.382", "H -1.159 1.444 1.300", "H -1.834 1.985 -0.122", "H 0.159 3.363 0.194", "H 1.684 3.139 -0.501", "H 0.438 -1.043 0.602", "H 2.703 -1.211 2.390", "H 3.395 0.792 1.232", "H 3.186 -1.339 0.029", "H -1.247 0.211 -1.972", "H 1.419 0.638 -4.049", "H 1.514 -1.469 -2.909", "H -0.418 -0.899 -4.214", "H 0.480 0.220 1.717", "H -0.243 -2.729 -0.739", "H -1.347 -2.072 0.209", "H -2.440 -1.038 2.057", "H -1.514 -0.238 3.037", "H -3.404 -1.525 0.010", "H -1.848 0.351 0.248"], "saddle 3": ["N 1.558 -0.302 -0.364", "Si 0.352 1.053 -0.338", "N 0.088 1.888 1.134", "N -1.013 -0.305 0.212", "Si -2.752 0.079 0.144", "N -0.473 1.319 -1.844", "Si -0.010 2.448 -3.065", "F 1.569 2.194 -0.792", "F -0.179 -2.411 -1.212", "O 1.010 -3.654 0.771", "O -0.331 -0.984 3.026", "O 2.000 -1.335 1.888", "H 2.432 -0.030 -0.816", "H 1.179 -1.121 -0.868", "H 0.633 2.709 1.376", "H -0.494 1.569 1.900", "H -0.784 -0.584 1.186", "H -3.489 -0.924 0.947", "H -3.179 0.003 -1.270", "H -2.984 1.432 0.688", "H -1.241 0.708 -2.112", "H -1.029 2.355 -4.145", "H 1.315 2.171 -3.682", "H 0.010 3.853 -2.582", "H -0.815 -1.172 -0.363", "H 0.543 -3.222 0.005", "H 1.447 -2.898 1.232", "H -0.654 -1.870 3.243", "H 0.608 -1.123 2.686", "H 1.827 -0.750 0.746", "H 2.857 -1.097 2.270"], "intermediate 4": ["N 0.944 -1.136 0.695", "Si 0.967 0.471 -0.009", "N 1.417 0.635 -1.688", "N -0.985 0.091 -0.584", "Si -1.934 1.180 -1.629", "N 0.401 1.807 0.949", "Si 1.384 2.860 1.897", "F 2.585 0.759 0.519", "F -0.905 -2.529 -1.326", "O -0.936 -1.308 2.706", "O 1.242 -2.042 -2.775", "O -2.360 -2.944 0.831", "H 1.859 -1.475 0.991", "H 0.493 -1.863 0.135", "H 2.331 1.053 -1.855", "H 0.761 0.996 -2.376", "H -1.484 -0.027 0.306", "H -1.245 1.270 -2.934", "H -2.005 2.506 -0.980", "H -3.295 0.624 -1.811", "H -0.595 2.007 1.000", "H 0.474 3.866 2.509", "H 2.399 3.601 1.102", "H 2.104 2.181 3.007", "H -0.983 -0.879 -0.988", "H -0.180 -1.217 2.050", "H -0.576 -1.835 3.434", "H 0.431 -2.306 -2.268", "H 1.416 -1.131 -2.437", "H -1.811 -2.812 0.014", "H -1.914 -2.402 1.516"], "intermediate 5": ["N 0.797 0.906 -1.186", "Si 1.028 -0.332 0.036", "N 1.625 0.144 1.606", "N 0.511 -1.952 -0.330", "Si 1.499 -3.202 -0.989", "N -0.895 0.115 0.651", "Si -1.654 -0.575 2.109", "F -1.010 2.824 0.393", "F 2.618 -0.698 -0.526", "O -1.252 0.171 -2.886", "O -2.690 2.278 -1.568", "O 1.279 3.024 1.686", "H 1.647 1.166 -1.685", "H 0.322 1.758 -0.880", "H 1.515 2.066 1.677", "H 2.585 -0.128 1.811", "H -0.461 -2.217 -0.190", "H 2.043 -2.895 -2.339", "H 2.651 -3.570 -0.123", "H 0.636 -4.408 -1.122", "H -0.953 1.164 0.682", "H -1.645 -2.048 1.987", "H -0.860 -0.141 3.278", "H -3.043 -0.077 2.224", "H 1.063 0.024 2.445", "H -1.525 -0.720 -2.623", "H -0.450 0.372 -2.313", "H -2.063 2.510 -0.834", "H -2.256 1.533 -2.034", "H -1.472 -0.124 -0.165", "H 0.410 3.037 1.208"], "saddle 4": ["N 1.043 0.910 -1.140", "Si 1.503 -0.387 -0.110", "N 1.653 -0.013 1.572", "N 0.863 -1.925 -0.531", "Si 1.696 -3.431 -0.708", "N -1.197 0.058 0.520", "Si -1.910 -0.770 1.862", "F -0.785 2.887 0.056", "F 3.089 -0.611 -0.513", "O -1.141 0.333 -2.886", "O -2.528 2.538 -1.790", "O 0.940 2.735 2.032", "H 1.798 1.288 -1.712", "H 0.496 1.680 -0.738", "H 1.242 1.804 1.901", "H 2.589 -0.159 1.953", "H -0.139 -1.966 -0.709", "H 2.459 -3.540 -1.982", "H 2.666 -3.630 0.399", "H 0.687 -4.519 -0.681", "H -1.134 1.084 0.564", "H -1.034 -0.590 3.048", "H -3.275 -0.307 2.242", "H -1.990 -2.212 1.521", "H 0.976 -0.420 2.214", "H -0.327 0.437 -2.331", "H -1.711 1.070 -2.570", "H -1.868 2.699 -1.048", "H -3.348 2.280 -1.345", "H -1.589 -0.179 -0.393", "H 0.277 2.858 1.303"], "the products' complex": ["N -1.428 0.010 -0.513", "Si -0.740 1.625 -0.617", "N -0.250 2.441 0.865", "N -0.435 2.361 -2.171", "Si 0.971 2.202 -3.144", "N 0.390 -2.961 1.324", "Si 0.309 -3.757 -0.216", "F -2.325 2.319 -0.513", "F 0.889 0.894 -0.693", "O -1.828 -0.922 2.095", "O 2.035 -0.651 1.263", "O 0.267 0.727 3.017", "H -0.858 -0.735 -0.909", "H -2.377 -0.073 -0.876", "H 0.723 2.745 0.880", "H -0.840 3.226 1.139", "H -1.184 2.938 -2.549", "H 0.745 2.996 -4.385", "H 2.212 2.729 -2.513", "H 1.263 0.806 -3.570", "H 1.651 -0.122 0.532", "H 1.623 -4.399 -0.467", "H -0.746 -4.803 -0.331", "H 0.042 -2.730 -1.252", "H -0.436 -2.423 1.616", "H -1.712 -0.584 1.161", "H 0.703 -3.533 2.111", "H 1.512 -1.494 1.261", "H 0.977 0.212 2.573", "H -0.004 1.365 2.296", "H -1.150 -0.409 2.586"], "saddle 5": ["N 0.306 1.948 0.338", "Si -0.154 0.802 -1.082", "N 0.315 1.928 -2.288", "N -1.732 0.510 -0.431", "Si -2.916 -0.595 -1.023", "N 1.182 -0.401 -0.536", "Si 2.069 -1.302 -1.824", "F -0.491 -0.385 -2.332", "F 0.336 -2.352 0.970", "O -1.485 -1.267 2.580", "O 0.101 0.960 2.643", "O 1.923 -1.066 2.728", "H 0.202 1.464 1.503", "H 1.260 2.311 0.253", "H 0.223 1.740 -3.281", "H 0.592 2.883 -2.089", "H -1.971 0.969 0.445", "H -4.101 -0.485 -0.129", "H -2.480 -2.017 -1.008", "H -3.373 -0.287 -2.404", "H 0.741 -1.167 0.084", "H 1.292 -2.499 -2.192", "H 3.356 -1.707 -1.211", "H 2.323 -0.417 -2.975", "H -0.295 2.778 0.332", "H -1.013 -0.403 2.685", "H -0.884 -1.754 1.964", "H 1.855 0.053 0.091", "H 0.067 1.680 3.288", "H 1.417 -1.653 2.119", "H 1.334 -0.268 2.782"]}, "run_times": ["search by a learned potential (OrbMol-v2) plus a model of solvation (31 atoms): 1,378 s on 32 vCPUs (Intel Xeon).", "convergence of saddles, with the descents to their ends, by B3LYP-D4 in C-PCM water, in PySCF, 7 runs (31 atoms): 274 to 1,146 s each on 16 vCPUs (AMD EPYC, Intel Xeon).", "relaxation of the lowest candidates by B3LYP-D4 in C-PCM water, in PySCF, 8 runs (31 atoms): 112 to 652 s each on 16 vCPUs (AMD EPYC, Intel Xeon).", "vibrations by B3LYP-D4 in C-PCM water, in PySCF, 12 runs (31 atoms): 585 to 1,335 s each on 32 vCPUs (AMD EPYC, Intel Xeon).", "def2-TZVPD single points in PySCF, in four functionals in SMD water, and in ωB97M-V also in C-PCM and a vacuum, 13 runs (31 atoms): 525 to 762 s each on 8 vCPUs (AMD EPYC, Intel Xeon).", "search by a learned potential (OrbMol-v2) plus a model of solvation, 3 runs (12 to 19 atoms): 185 to 451 s each on 16 vCPUs (AMD EPYC).", "relaxation of the lowest candidates by B3LYP-D4 in C-PCM water, in PySCF (19 atoms): 219 s on 8 vCPUs (AMD EPYC).", "vibrations by B3LYP-D4 in C-PCM water, in PySCF, 2 runs (14 to 19 atoms): 147 to 234 s each on 16 vCPUs (AMD EPYC).", "relaxation of the lowest candidates by B3LYP-D4 in C-PCM water, in PySCF, 4 runs (2 to 14 atoms): 12 to 169 s each on 4 vCPUs (AMD EPYC).", "vibrations by B3LYP-D4 in C-PCM water, in PySCF, 3 runs (2 to 12 atoms): 7 to 189 s each on 4 vCPUs (AMD EPYC).", "search by a learned potential (OrbMol-v2) plus a model of solvation, 2 runs (2 to 7 atoms): 11 to 22 s each on 4 vCPUs (AMD EPYC).", "def2-TZVPD single points in PySCF, in four functionals in SMD water, and in ωB97M-V also in C-PCM and a vacuum, 5 runs (2 to 19 atoms): 11 to 300 s each on 4 vCPUs (AMD EPYC, Intel Xeon)."]}